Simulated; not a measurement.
{"formula": "MgZnO2", "space_group": "P3m1", "property": "point defect", "of": {"defect": "interstitial H"}, "method": {"name": "DD-RSH-CAM supercell at one k-point, with the atoms held where r²SCAN left them after a search in PBEsol, and corrected for its size", "program": "VASP 6.6.1, with our DFT code for the band gap and the permittivities, and pydefect 0.10.1 for the correction", "known_error": "Hydrogen's levels were 0.13 eV from measured ones on average in eight semiconductors, though in wide gaps it came out deep where a shallow state is also seen."}, "notes": ["Charges from +1 to −1 were calculated, in a supercell of 72 atoms whose images lie 9.8 Å apart. There, at one mean-value k-point, away from Γ, VASP relaxed 13 defect structures with PBEsol, and then, with r²SCAN, the best at each charge that the defect held. A relaxation stops, often at its first step in the second functional, once it is predicted to gain under 4 meV more in the first or 8 meV in the second, and that gain is counted. One that runs out of steps may have up to 50 meV left. The size correction (after Kumagai and Oba) uses a static permittivity of 7.0 to 7.5 by axis.", "Only its likeliest places were calculated, so a lower one may have been missed. Only the nearest neighbours are listed, so longer bonds may be left out.", "In our tests on nine oxides of Zn, Cd or main-group metals, DD-RSH-CAM's gap was always wider than the measured one, by 0.7 eV on average. So this gap may be too wide, and levels may lie nearer one edge or both than is given.", "The remaining notes are on the crystal's structure and ground state.", "The gap of an oxide of Zn, Cd, In or tetravalent Sn in r²SCAN is often half the real one."], "caution": "Some of these results are doubtful; see the notes after them.", "structure": {"cell": {"a": 3.261, "c": 5.128}, "sites": [["Mg", "1a", 0, 0, 0], ["Zn", "1b", "1/3", "2/3", 0.4939], ["O", "1a", 0, 0, 0.6131], ["O", "1b", "1/3", "2/3", 0.1078]], "relaxed_in": "r²SCAN", "starting_structure": "a calculated one from the Materials Project"}, "values": {"host_band_gap_eV": 5.43, "stable_charges": [1, -1], "transition_levels": [{"charges": "+1/-1", "above_valence_band_eV": 5.04, "below_conduction_band_eV": 0.4}]}, "ground_state": {"method": "r²SCAN", "program": "our DFT code", "energy_above_hull_meV_per_atom": 53, "magnetic_order": "none"}, "notes_on_the_results": {"notes": ["VASP then ran DD-RSH-CAM on three of the defect's structures and on the perfect cell, with the atoms held. Those are the states that were stable in r²SCAN or might become so, and the hybrid hasn't tested any other charge. The valence-band top is the perfect cell's highest level, moved by r²SCAN's step from its k-point to the true top, and the gap of 5.4 eV is DD-RSH-CAM's by our DFT code. DD-RSH-CAM's share of exact exchange falls from 100% at short range to 29% at long range, which is the inverse of the crystal's electronic permittivity, and is half way between at 0.3 Å.", "As the Fermi level rises through the gap, the defect's charge goes from +1 to −1. (+1/−1) lies 5.04 eV above the valence-band top and 0.40 eV below the conduction-band bottom. It takes more than one electron at once (negative U), and there the charge 0 lies 0.32 eV higher by a hydrogen-like estimate.", "Counting from the valence-band top, the study from r²SCAN's energies, in HSE06's gap of 3.5 eV, has (+1/−1) at 3.44 eV. That puts (+1/−1) 0.10 eV below HSE06's conduction-band bottom.", "At a charge of +1, it has 1 O at 0.96 Å, and one Zn atom has moved 0.8 Å away from it. At a charge of −1, it has 3 Mg at 1.92 Å.", "Another form of this crystal is 3 meV per atom lower, so this one may be unstable to a distortion that this supercell can't hold."]}, "run_times": {"this_property": ["Our DFT code, r²SCAN DFPT permittivity and Born charges with their ground state (4 atoms, 384 k-points, further k-points of its own for the field's response): 14 s on 4 vCPUs (AMD EPYC).", "Our DFT code, RPA@r²SCAN dielectric matrix at one q-point with its ground state (4 atoms, 9 k-points, 424 empty bands, 150 eV screening cutoff): 4 s on 4 vCPUs (AMD EPYC).", "Our DFT code, DD-RSH-CAM single point (4 atoms, 240 k-points): 16 s on 16 vCPUs (AMD EPYC).", "Our DFT code, r²SCAN single point (4 atoms, 240 k-points): 5 s on 4 vCPUs (AMD EPYC).", "Our DFT code, HSE06 single point (4 atoms, 240 k-points): 8 s on 16 vCPUs (AMD EPYC).", "Our DFT code, r²SCAN single point with band energies (4 atoms, 450 k-points, bands at 4 k-points): 6 s on 4 vCPUs (AMD EPYC).", "Our DFT code, r²SCAN DFPT Γ-point phonons, permittivity and Born charges with their ground state (4 atoms, 384 k-points, further k-points of its own for the field's response): 30 s on 4 vCPUs (Intel Xeon Platinum 8488C).", "pydefect, finite-size charge corrections, 15 runs: 2 to 3 s each on 4 vCPUs, summing to 36 s.", "Its runs, timed or not, include those on the perfect crystal, and the semilocal search for the defect's structures."]}}